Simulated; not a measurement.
{"formula": "Mg2ZrAl", "space_group": "P4/mmm", "property": "orbital make-up of the electronic states", "method": {"name": "r²SCAN, with Löwdin's projections of the states", "program": "our DFT code", "known_error": "In our tests on 61 crystals, our DFT code and VASP agreed within 0.05 eV on a centre and 1 point on a share nine times in ten, but another choice of orbitals often changes a share by 10 to 60% of itself, and typically moves a centre by 0.1 eV, or by 0.3 for an early metal's d and 0.7 for a metal's p."}, "notes": ["Our DFT code projects the states on free atoms' orbitals, made orthogonal by Löwdin's method, and our own script averages over energy, so counts and shares are approximate.", "A shell's centre is the mean energy of the middle 80% of its filled states, over all its element's atoms, and its marks are the means around their 10% and 90% points. Its count includes its share of the bonds, so a formally empty shell has one too.", "Energies are from the Fermi level, and states are counted down to −17 eV. A shell may have gaps between its marks, so its centre is a mean and needn't be a level. Weight in a distant band can pull a mark far out, and the centre too.", "Densities of states are of both spins, and are converged to about 5%, except beside narrow peaks and in dips. Those at the Fermi level are averaged over about 0.1 eV, so beside a steep edge they take in its tail.", "The rest of the states lies in shells that aren't named, such as most elements' outer s, or in no orbital, as between the atoms. Most metals' empty p shells aren't projected on, so their neighbours' counts and shares take in part of that weight."], "structure": {"cell": {"a": 4.2, "c": 4.523}, "sites": [["Mg", "2e", 0, 0.5, 0.5], ["Zr", "1a", 0, 0, 0], ["Al", "1c", 0.5, 0.5, 0]], "relaxed_in": "r²SCAN", "starting_structure": "a calculated one from the Alexandria database"}, "values": {"filled_shells": {"Zr 4d": {"electrons_per_atom": 3.7, "centre_eV": -1.44, "lower_mark_eV": -3.7, "upper_mark_eV": -0.3}, "Al 3p": {"electrons_per_atom": 2.9, "centre_eV": -2.24, "lower_mark_eV": -4.7, "upper_mark_eV": -0.8}}, "states_at_the_fermi_level_per_eV_per_atom": 0.4, "mean_states_per_eV_per_atom_in_ranges_from_the_fermi_level": {"−1.5 to 0 eV": 0.68, "−0.3 to 0 eV": 0.44, "0 to 0.3 eV": 0.41, "0 to 1.5 eV": 0.42}, "shares_at_the_fermi_level_percent": {"Zr 4d": 70, "Al 3p": 12, "the rest": 18}, "states_at_the_fermi_level_per_eV_per_atom_of_its_element": {"Zr 4d": 1.13, "Al 3p": 0.19}}, "ground_state": {"method": "r²SCAN", "program": "our DFT code", "energy_above_hull_meV_per_atom": 53, "magnetic_order": "none"}, "notes_on_the_results": {"notes": ["Within 1.5 eV of the Fermi level the density of states, per eV and atom and averaged over about 0.1 eV, is highest (1.04) at −1.35 eV. It stays above half of that from −1.73 to −0.68 eV, which reaches beyond those 1.5 eV. Within 1.5 eV of the Fermi level it is lowest (0.25) at +0.80 eV."]}, "run_times": {"this_property": ["Our DFT code, r²SCAN single point with density of states (4 atoms, 648 k-points, 3,840-point k-mesh for the density of states): 18 s on 4 vCPUs (AMD EPYC)."]}}